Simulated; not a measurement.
{"series": "ZrO2 with n Sr on cation sites and 2n Ta on cation sites, in a cell of 32 formula units, stress-free", "what_changes": "the number n", "about": "These values are gathered from the members' own records, and the series may have further members that aren't given here. A pair of members is compared in the methods that have both. The methods disagree on it if two put it in opposite orders, each by more than any stated margin, and it's otherwise too close to tell if one is within that margin. Signs are counted likewise. A percentage is null where the mean size is within the margin. Agreement between methods doesn't show that they're right.", "quantities": [{"quantity": "the monoclinic (P2₁/c) phase's energy over the polar phase's, in meV per formula unit", "methods_and_checks": ["DFT, from structures that the learned potential PET-MAD proposed. Each semilocal functional has its own relaxations, and any other method is a single point on those of r²SCAN+rVV10. The nearest checks against measurements follow, for r²SCAN+rVV10. The tetragonal phase's energy over the monoclinic's at 0 K, against the heats of that change in hot HfO2 and ZrO2: 28% too high on 2 values (mark 30%); the change is 98% off. This missed our marks. Whether the dopants with which one lab found a high remanent polarisation (Y, La, Sr, Ba, Nd, Sm and Er) favour polar over monoclinic HfO2, at 6.25%, more than those with a low one (Al, Ga, In, Mg, Co and Ni): 42 of 42 pairs go the right way. This met our marks. The order within either group wasn't tested. Which way HfO2's phases move with more Y, Sr, Ba, Mg or Ce, against experiment: 5 of 6 go the right way. This met our marks. The wrong one is Mg's."], "members": [{"member": "n = 0 (Zr32O64)", "r²SCAN+rVV10": -34.2, "r²SCAN": -50.4, "PBEsol": -52.7, "LDA": -39.5, "HSE06": -62.7, "RPA@r²SCAN": -39.3}, {"member": "n = 1 (Zr29Ta2SrO64)", "r²SCAN+rVV10": -29.1, "r²SCAN": -44.2, "PBEsol": -47.0, "LDA": -34.4, "HSE06": -55.4}, {"member": "n = 2 (Zr26Ta4Sr2O64)", "r²SCAN+rVV10": -42.5, "r²SCAN": -55.5, "PBEsol": -58.8, "LDA": -47.0, "HSE06": -66.1}], "agreement": {"margin": 2.0, "all methods": {"on_each_member's_sign": {"agree": 3, "disagree": 0}, "on_each_pair's_order": {"agree": 3, "disagree": 0}}, "r²SCAN against r²SCAN+rVV10": {"on_each_member's_sign": {"agree": 3, "disagree": 0}, "on_each_pair's_order": {"agree": 3, "disagree": 0}, "mean_difference": -14.8, "mean_absolute_difference_as_percent_of_the_mean_size": 41.9, "mean_absolute_difference_in_changes_between_members_as_percent_of_their_mean_size": 23.9}, "PBEsol against r²SCAN+rVV10": {"on_each_member's_sign": {"agree": 3, "disagree": 0}, "on_each_pair's_order": {"agree": 3, "disagree": 0}, "mean_difference": -17.6, "mean_absolute_difference_as_percent_of_the_mean_size": 49.8, "mean_absolute_difference_in_changes_between_members_as_percent_of_their_mean_size": 16.4}, "LDA against r²SCAN+rVV10": {"on_each_member's_sign": {"agree": 3, "disagree": 0}, "on_each_pair's_order": {"agree": 3, "disagree": 0}, "mean_difference": -5.03, "mean_absolute_difference_as_percent_of_the_mean_size": 14.3, "mean_absolute_difference_in_changes_between_members_as_percent_of_their_mean_size": 6.0}, "HSE06 against r²SCAN+rVV10": {"on_each_member's_sign": {"agree": 3, "disagree": 0}, "on_each_pair's_order": {"agree": 3, "disagree": 0}, "mean_difference": -26.1, "mean_absolute_difference_as_percent_of_the_mean_size": 74.1, "mean_absolute_difference_in_changes_between_members_as_percent_of_their_mean_size": 36.6}}}, {"quantity": "the tetragonal (P4₂/nmc) phase's energy over the polar phase's, in meV per formula unit", "methods_and_checks": ["DFT, from structures that the learned potential PET-MAD proposed. Each semilocal functional has its own relaxations, and any other method is a single point on those of r²SCAN+rVV10. The nearest checks against measurements follow, for r²SCAN+rVV10. The tetragonal phase's energy over the monoclinic's at 0 K, against the heats of that change in hot HfO2 and ZrO2: 28% too high on 2 values (mark 30%); the change is 98% off. This missed our marks. Whether the dopants with which one lab found a high remanent polarisation (Y, La, Sr, Ba, Nd, Sm and Er) favour polar over monoclinic HfO2, at 6.25%, more than those with a low one (Al, Ga, In, Mg, Co and Ni): 42 of 42 pairs go the right way. This met our marks. The order within either group wasn't tested. Which way HfO2's phases move with more Y, Sr, Ba, Mg or Ce, against experiment: 5 of 6 go the right way. This met our marks. The wrong one is Mg's."], "members": [{"member": "n = 0 (Zr32O64)", "r²SCAN+rVV10": 26.8, "r²SCAN": 30.4, "PBEsol": 26.0, "LDA": 10.1, "HSE06": 31.7, "RPA@r²SCAN": 24.3}, {"member": "n = 1 (Zr29Ta2SrO64)", "r²SCAN+rVV10": 21.2, "r²SCAN": 23.2, "PBEsol": 21.3, "LDA": -0.7, "HSE06": 25.3}, {"member": "n = 2 (Zr26Ta4Sr2O64)", "note": "Its own record lists a doubt. The cell that is listed as tetragonal is so only on average. It has distorted with the cell's own period, and only 35% of the Hf and Zr that could have eight bonds keep them. An undistorted tetragonal phase would lie higher.", "r²SCAN+rVV10": 8.9, "r²SCAN": 3.1, "PBEsol": 10.3, "LDA": 3.5, "HSE06": 3.3}], "agreement": {"margin": 2.0, "all methods": {"on_each_member's_sign": {"agree": 2, "disagree": 0, "too_close_to_tell": 1}, "on_each_pair's_order": {"agree": 2, "disagree": 1}}, "r²SCAN against r²SCAN+rVV10": {"on_each_member's_sign": {"agree": 3, "disagree": 0}, "on_each_pair's_order": {"agree": 3, "disagree": 0}, "mean_difference": -0.0667, "mean_absolute_difference_as_percent_of_the_mean_size": 20.0, "mean_absolute_difference_in_changes_between_members_as_percent_of_their_mean_size": 52.5}, "PBEsol against r²SCAN+rVV10": {"on_each_member's_sign": {"agree": 3, "disagree": 0}, "on_each_pair's_order": {"agree": 3, "disagree": 0}, "mean_difference": 0.233, "mean_absolute_difference_as_percent_of_the_mean_size": 4.0, "mean_absolute_difference_in_changes_between_members_as_percent_of_their_mean_size": 12.3}, "LDA against r²SCAN+rVV10": {"on_each_member's_sign": {"agree": 2, "disagree": 0, "too_close_to_tell": 1}, "on_each_pair's_order": {"agree": 2, "disagree": 1}, "mean_difference": -14.7, "mean_absolute_difference_as_percent_of_the_mean_size": 77.3, "mean_absolute_difference_in_changes_between_members_as_percent_of_their_mean_size": 92.2}, "HSE06 against r²SCAN+rVV10": {"on_each_member's_sign": {"agree": 3, "disagree": 0}, "on_each_pair's_order": {"agree": 3, "disagree": 0}, "mean_difference": 1.13, "mean_absolute_difference_as_percent_of_the_mean_size": 25.7, "mean_absolute_difference_in_changes_between_members_as_percent_of_their_mean_size": 58.7}}}, {"quantity": "the polar phase's gap, in eV", "methods_and_checks": ["DFT, from structures that the learned potential PET-MAD proposed. Each semilocal functional has its own relaxations, and any other method is a single point on those of r²SCAN+rVV10. The gap counts a defect's level. The nearest checks against measurements follow. The HSE06 gap, against a film of Hf0.5Zr0.5O2: 6% too high on 1 value (mark 10%). This met our marks."], "members": [{"member": "n = 0 (Zr32O64)", "r²SCAN+rVV10": 4.4, "r²SCAN": 4.4, "PBEsol": 3.87, "LDA": 3.9, "HSE06": 5.52, "G₀W₀@r²SCAN": 5.76}, {"member": "n = 1 (Zr29Ta2SrO64)", "r²SCAN+rVV10": 4.1, "r²SCAN": 4.11, "PBEsol": 3.6, "LDA": 3.59, "HSE06": 5.22}, {"member": "n = 2 (Zr26Ta4Sr2O64)", "r²SCAN+rVV10": 4.04, "r²SCAN": 4.07, "PBEsol": 3.54, "LDA": 3.52, "HSE06": 5.14}], "agreement": {"margin": 0.03, "all methods": {"on_each_member's_sign": {"agree": 3, "disagree": 0}, "on_each_pair's_order": {"agree": 3, "disagree": 0}}, "r²SCAN against r²SCAN+rVV10": {"on_each_member's_sign": {"agree": 3, "disagree": 0}, "on_each_pair's_order": {"agree": 3, "disagree": 0}, "mean_difference": 0.0133, "mean_absolute_difference_as_percent_of_the_mean_size": 0.3, "mean_absolute_difference_in_changes_between_members_as_percent_of_their_mean_size": 8.3}, "PBEsol against r²SCAN+rVV10": {"on_each_member's_sign": {"agree": 3, "disagree": 0}, "on_each_pair's_order": {"agree": 3, "disagree": 0}, "mean_difference": -0.51, "mean_absolute_difference_as_percent_of_the_mean_size": 12.2, "mean_absolute_difference_in_changes_between_members_as_percent_of_their_mean_size": 8.3}, "LDA against r²SCAN+rVV10": {"on_each_member's_sign": {"agree": 3, "disagree": 0}, "on_each_pair's_order": {"agree": 3, "disagree": 0}, "mean_difference": -0.51, "mean_absolute_difference_as_percent_of_the_mean_size": 12.2, "mean_absolute_difference_in_changes_between_members_as_percent_of_their_mean_size": 5.6}, "HSE06 against r²SCAN+rVV10": {"on_each_member's_sign": {"agree": 3, "disagree": 0}, "on_each_pair's_order": {"agree": 3, "disagree": 0}, "mean_difference": 1.11, "mean_absolute_difference_as_percent_of_the_mean_size": 26.6, "mean_absolute_difference_in_changes_between_members_as_percent_of_their_mean_size": 5.6}}}, {"quantity": "the barrier to uniform reversal by the tetragonal structure, in meV per formula unit", "methods_and_checks": ["DFT, from structures that the learned potential PET-MAD proposed. Each semilocal functional has its own relaxations, and any other method is a single point on those of r²SCAN+rVV10. A barrier is its top over the starting state, so it leaves out the larger climb from any lower structure on the way. Barriers have no measured values. The nearest checks against measurements follow, for r²SCAN+rVV10. The steepest slope of a uniform reversal's energy against its polarisation, on the route where it's least, against the coercive fields along c of (111) HfO2 films with Ce, Y or Zr: 7.7 times as large on 5 values (mark 50%). This missed our marks. Films switch by nuclei and moving walls."], "members": [{"member": "n = 0 (Zr32O64)", "r²SCAN+rVV10": 42.2, "r²SCAN": 40.8, "PBEsol": 41.5, "LDA": 39.0, "HSE06": 41.1, "RPA@r²SCAN": 45.6}, {"member": "n = 1 (Zr29Ta2SrO64)", "r²SCAN+rVV10": 36.8, "r²SCAN": 34.8, "PBEsol": 36.5, "LDA": 34.1, "HSE06": 34.9}, {"member": "n = 2 (Zr26Ta4Sr2O64)", "note": "Its own record lists a doubt. The free path reaches the same state as the route by the tetragonal structure over a lower top whose rows are also in step, so that band's barrier may be only an upper bound. The rest of the free path needn't be uniform, though.", "r²SCAN": 33.1, "PBEsol": 29.1, "LDA": 27.6, "HSE06": 30.0}]}, {"quantity": "the barrier to uniform reversal across the cation planes, in meV per formula unit", "methods_and_checks": ["DFT, from structures that the learned potential PET-MAD proposed. Each semilocal functional has its own relaxations, and any other method is a single point on those of r²SCAN+rVV10. A barrier is its top over the starting state, so it leaves out the larger climb from any lower structure on the way. Barriers have no measured values. The nearest checks against measurements follow, for r²SCAN+rVV10. The steepest slope of a uniform reversal's energy against its polarisation, on the route where it's least, against the coercive fields along c of (111) HfO2 films with Ce, Y or Zr: 7.7 times as large on 5 values (mark 50%). This missed our marks. Films switch by nuclei and moving walls."], "members": [{"member": "n = 0 (Zr32O64)", "r²SCAN+rVV10": 129.1, "r²SCAN": 142.4, "PBEsol": 134.8, "LDA": 130.7, "HSE06": 163.8, "RPA@r²SCAN": 144.0}, {"member": "n = 1 (Zr29Ta2SrO64)", "r²SCAN+rVV10": 125.8, "r²SCAN": 137.3, "PBEsol": 128.4, "LDA": 126.1, "HSE06": 157.0}, {"member": "n = 2 (Zr26Ta4Sr2O64)", "r²SCAN+rVV10": 133.3, "r²SCAN": 146.1, "PBEsol": 135.6, "LDA": 132.4, "HSE06": 164.9}], "agreement": {"margin": 2.0, "all methods": {"on_each_member's_sign": {"agree": 3, "disagree": 0}, "on_each_pair's_order": {"agree": 2, "disagree": 0, "too_close_to_tell": 1}}, "r²SCAN against r²SCAN+rVV10": {"on_each_member's_sign": {"agree": 3, "disagree": 0}, "on_each_pair's_order": {"agree": 3, "disagree": 0}, "mean_difference": 12.5, "mean_absolute_difference_as_percent_of_the_mean_size": 9.7, "mean_absolute_difference_in_changes_between_members_as_percent_of_their_mean_size": 24.0}, "PBEsol against r²SCAN+rVV10": {"on_each_member's_sign": {"agree": 3, "disagree": 0}, "on_each_pair's_order": {"agree": 2, "disagree": 0, "too_close_to_tell": 1}, "mean_difference": 3.53, "mean_absolute_difference_as_percent_of_the_mean_size": 2.7, "mean_absolute_difference_in_changes_between_members_as_percent_of_their_mean_size": 45.3}, "LDA against r²SCAN+rVV10": {"on_each_member's_sign": {"agree": 3, "disagree": 0}, "on_each_pair's_order": {"agree": 2, "disagree": 0, "too_close_to_tell": 1}, "mean_difference": 0.333, "mean_absolute_difference_as_percent_of_the_mean_size": 0.7, "mean_absolute_difference_in_changes_between_members_as_percent_of_their_mean_size": 33.3}, "HSE06 against r²SCAN+rVV10": {"on_each_member's_sign": {"agree": 3, "disagree": 0}, "on_each_pair's_order": {"agree": 2, "disagree": 0, "too_close_to_tell": 1}, "mean_difference": 32.5, "mean_absolute_difference_as_percent_of_the_mean_size": 25.1, "mean_absolute_difference_in_changes_between_members_as_percent_of_their_mean_size": 46.7}}}, {"quantity": "the barrier on the lowest free path found, in meV per formula unit", "methods_and_checks": ["DFT, from structures that the learned potential PET-MAD proposed. Each semilocal functional has its own relaxations, and any other method is a single point on those of r²SCAN+rVV10. A barrier is its top over the starting state, so it leaves out the larger climb from any lower structure on the way. On a free path the rows of atoms needn't reverse in step, so its barrier depends on the cell's size. The main method is r²SCAN+rVV10. The other methods have only the saddle that is highest in the main one. Barriers have no measured values. The nearest checks against measurements follow, for r²SCAN+rVV10. The steepest slope of a uniform reversal's energy against its polarisation, on the route where it's least, against the coercive fields along c of (111) HfO2 films with Ce, Y or Zr: 7.7 times as large on 5 values (mark 50%). This missed our marks. Films switch by nuclei and moving walls."], "members": [{"member": "n = 0 (Zr32O64)", "note": "Its rows are in step at its top.", "r²SCAN+rVV10": 42.2, "r²SCAN": 40.8, "PBEsol": 41.6, "LDA": 38.3, "HSE06": 40.9}, {"member": "n = 1 (Zr29Ta2SrO64)", "r²SCAN+rVV10": 32.1, "r²SCAN": 30.1, "PBEsol": 32.1, "LDA": 28.2, "HSE06": 29.9}, {"member": "n = 2 (Zr26Ta4Sr2O64)", "note": "Its rows are in step at its top. Its own record lists a doubt. In LDA no saddle was found near the free path's top, so it has no value there.", "r²SCAN+rVV10": 15.9, "r²SCAN": 17.0, "PBEsol": 16.8, "HSE06": 21.4}], "agreement": {"margin": 2.0, "all methods": {"on_each_member's_sign": {"agree": 3, "disagree": 0}, "on_each_pair's_order": {"agree": 3, "disagree": 0}}, "r²SCAN against r²SCAN+rVV10": {"on_each_member's_sign": {"agree": 3, "disagree": 0}, "on_each_pair's_order": {"agree": 3, "disagree": 0}, "mean_difference": -0.767, "mean_absolute_difference_as_percent_of_the_mean_size": 5.0, "mean_absolute_difference_in_changes_between_members_as_percent_of_their_mean_size": 11.8}, "PBEsol against r²SCAN+rVV10": {"on_each_member's_sign": {"agree": 3, "disagree": 0}, "on_each_pair's_order": {"agree": 3, "disagree": 0}, "mean_difference": 0.1, "mean_absolute_difference_as_percent_of_the_mean_size": 1.7, "mean_absolute_difference_in_changes_between_members_as_percent_of_their_mean_size": 5.7}, "HSE06 against r²SCAN+rVV10": {"on_each_member's_sign": {"agree": 3, "disagree": 0}, "on_each_pair's_order": {"agree": 3, "disagree": 0}, "mean_difference": 0.667, "mean_absolute_difference_as_percent_of_the_mean_size": 10.0, "mean_absolute_difference_in_changes_between_members_as_percent_of_their_mean_size": 29.3}, "LDA against r²SCAN+rVV10": {"on_each_member's_sign": {"agree": 2, "disagree": 0}, "on_each_pair's_order": {"agree": 1, "disagree": 0}, "mean_difference": -3.9, "mean_absolute_difference_as_percent_of_the_mean_size": 10.5, "mean_absolute_difference_in_changes_between_members_as_percent_of_their_mean_size": 0.0}}}, {"quantity": "the polarisation that reverses by the tetragonal structure, in μC/cm²", "methods_and_checks": ["DFT, from structures that the learned potential PET-MAD proposed. Each semilocal functional has its own relaxations, and any other method is a single point on those of r²SCAN+rVV10. The nearest checks against measurements follow, for r²SCAN+rVV10. The polarisation by the tetragonal route, against spontaneous ones inferred from Y-doped HfO2 films: 12% off on 3 values (mark 20%). This met our marks. That polarisation, against √3 times the remanent one of (111) HfO2 films with Ce, Y or Zr: 2.1 times as large on 5 values (mark 20%); the changes are 46% off; 2 of 2 go the right way. This missed our marks. A remanent value counts only the part of a film that is polar and switches."], "members": [{"member": "n = 0 (Zr32O64)", "r²SCAN+rVV10": 53.7, "r²SCAN": 51.7, "PBEsol": 54.5, "LDA": 56.4}, {"member": "n = 1 (Zr29Ta2SrO64)", "r²SCAN+rVV10": 53.5, "r²SCAN": 51.3, "PBEsol": 54.2, "LDA": 56.5}, {"member": "n = 2 (Zr26Ta4Sr2O64)", "r²SCAN+rVV10": 49.7, "r²SCAN": 46.8, "PBEsol": 50.6, "LDA": 53.2}], "agreement": {"margin": 0.3, "all methods": {"on_each_member's_sign": {"agree": 3, "disagree": 0}, "on_each_pair's_order": {"agree": 2, "disagree": 0, "too_close_to_tell": 1}}, "r²SCAN against r²SCAN+rVV10": {"on_each_member's_sign": {"agree": 3, "disagree": 0}, "on_each_pair's_order": {"agree": 2, "disagree": 0, "too_close_to_tell": 1}, "mean_difference": -2.37, "mean_absolute_difference_as_percent_of_the_mean_size": 4.5, "mean_absolute_difference_in_changes_between_members_as_percent_of_their_mean_size": 22.5}, "PBEsol against r²SCAN+rVV10": {"on_each_member's_sign": {"agree": 3, "disagree": 0}, "on_each_pair's_order": {"agree": 2, "disagree": 0, "too_close_to_tell": 1}, "mean_difference": 0.8, "mean_absolute_difference_as_percent_of_the_mean_size": 1.5, "mean_absolute_difference_in_changes_between_members_as_percent_of_their_mean_size": 5.0}, "LDA against r²SCAN+rVV10": {"on_each_member's_sign": {"agree": 3, "disagree": 0}, "on_each_pair's_order": {"agree": 2, "disagree": 0, "too_close_to_tell": 1}, "mean_difference": 3.07, "mean_absolute_difference_as_percent_of_the_mean_size": 5.9, "mean_absolute_difference_in_changes_between_members_as_percent_of_their_mean_size": 20.0}}}, {"quantity": "the polarisation that reverses across the cation planes, in μC/cm²", "methods_and_checks": ["DFT, from structures that the learned potential PET-MAD proposed. Each semilocal functional has its own relaxations, and any other method is a single point on those of r²SCAN+rVV10. The nearest checks against measurements follow, for r²SCAN+rVV10. The polarisation by the tetragonal route, against spontaneous ones inferred from Y-doped HfO2 films: 12% off on 3 values (mark 20%). This met our marks. That polarisation, against √3 times the remanent one of (111) HfO2 films with Ce, Y or Zr: 2.1 times as large on 5 values (mark 20%); the changes are 46% off; 2 of 2 go the right way. This missed our marks. A remanent value counts only the part of a film that is polar and switches."], "members": [{"member": "n = 0 (Zr32O64)", "r²SCAN+rVV10": 66.5, "r²SCAN": 67.8, "PBEsol": 66.2, "LDA": 66.1}, {"member": "n = 1 (Zr29Ta2SrO64)", "r²SCAN+rVV10": 66.4, "r²SCAN": 67.9, "PBEsol": 66.2, "LDA": 65.9}, {"member": "n = 2 (Zr26Ta4Sr2O64)", "r²SCAN+rVV10": 73.2, "r²SCAN": 74.8, "PBEsol": 72.4, "LDA": 72.4}], "agreement": {"margin": 0.3, "all methods": {"on_each_member's_sign": {"agree": 3, "disagree": 0}, "on_each_pair's_order": {"agree": 2, "disagree": 0, "too_close_to_tell": 1}}, "r²SCAN against r²SCAN+rVV10": {"on_each_member's_sign": {"agree": 3, "disagree": 0}, "on_each_pair's_order": {"agree": 2, "disagree": 0, "too_close_to_tell": 1}, "mean_difference": 1.47, "mean_absolute_difference_as_percent_of_the_mean_size": 2.1, "mean_absolute_difference_in_changes_between_members_as_percent_of_their_mean_size": 4.4}, "PBEsol against r²SCAN+rVV10": {"on_each_member's_sign": {"agree": 3, "disagree": 0}, "on_each_pair's_order": {"agree": 2, "disagree": 0, "too_close_to_tell": 1}, "mean_difference": -0.433, "mean_absolute_difference_as_percent_of_the_mean_size": 0.6, "mean_absolute_difference_in_changes_between_members_as_percent_of_their_mean_size": 8.8}, "LDA against r²SCAN+rVV10": {"on_each_member's_sign": {"agree": 3, "disagree": 0}, "on_each_pair's_order": {"agree": 2, "disagree": 0, "too_close_to_tell": 1}, "mean_difference": -0.567, "mean_absolute_difference_as_percent_of_the_mean_size": 0.8, "mean_absolute_difference_in_changes_between_members_as_percent_of_their_mean_size": 5.9}}}]}